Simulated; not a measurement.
{"step": "Ni(tmeda)Cl2* → NiCl2* + tmeda*", "covered_by": "CH3*, 12 in the cell, or 7.3 a nm²", "abbreviations": {"tmeda": "tetramethylethylenediamine, C6H16N2"}, "face": "NiAl(110)", "about": "Part of a network of reactions for the thermal atomic layer deposition of NiAl on itself. The slab was cut from the crystal at rev-vdW-DF2's lattice (a = 2.881 Å), and is 6.2 Å thick, with its lowest 50% of atoms held and Al and Ni outermost. In rev-vdW-DF2 it had the lowest surface energy of 8 endings of 5 low-index faces that aren't polar, each in its smallest cell, at chemical potentials midway between those of the film's equilibria with its two neighbouring solids. In rev-vdW-DF2's tests of this slab with Cl, CO and an adatom, a finer k-mesh than the energies' moved an energy of adsorption by up to 0.02 eV (1.2%), a wider cell (where the site was the same) by 0.01 eV (1.1%), and more held layers by 0.04 eV (2.9%), where the percentages are of those energies' mean size.", "method": "Plane-wave PAW DFT in our DFT code. rev-vdW-DF2 made the structures and vibrations, from starts that learned potentials proposed, and r²SCAN+rVV10, optB88-vdW and RPBE are single points on those structures. optB88-vdW is close kin to rev-vdW-DF2, so their agreement shows little. RPBE has no dispersion, so it binds large fragments too weakly, to the slab and to each other. A star marks what is adsorbed. Energies are electronic, with no zero-point energy unless they say so. PET-MAD ran with D3 dispersion. The slab is Al56Ni56, with its lowest 56 atoms held, in a cell of 1.64 nm² by 27.5 Å, with a dipole correction. Its k-mesh is 2×2 shifted for structures and 3×3 for energies, which are extrapolated from a Gaussian smearing of 0.2 eV. Each energy had a search for lower electronic states. rev-vdW-DF2's also tested for a magnet, and the other methods have spin only where it found one. In a bond or a structure the slab's atoms are marked (s) and the layer's (l), and z is from the slab's highest atom under the layer alone. Atoms count as bonded within 1.22 times the sum of their covalent radii plus 0.1 Å, and hollows of different stacking aren't told apart. Wavenumbers are with the slab held still, so by the reduced mass the stretch of a bond to one of its atoms is too low, by up to about half where that atom is much the lighter. The layer is held still too, so the stretch of a heavy atom's bond to one of its light atoms can be several times too low. The layer's copies are spectators, and whatever the equation names is added to them. Every structure has that same count, which stay whole on the slab but are arranged anew, and its energy is taken against the layer alone, as its own search arranged it, which needn't be the lowest way. What is added can squeeze the spectators into the rest of a small cell, which can cost more than on a wide face at this coverage. Only a metal atom that is added, bare or in a complex, may bond to spectators, and not if one of its ligands is their like. Any other bond to one counts as another species, and so as another step. Whether such a layer would form, or last at a process's temperature, isn't tested here. Each reactant and product is at its lowest found, in a cell of its own with the whole layer. But Ni(tmeda)Cl2* was sought by landing the free molecule, so a lower form may lie behind a barrier. A path may pass through such a form, and the values still count from the given one.", "the_layer_alone_in_rev-vdW-DF2": {"copies_by_their_bonds": {"C to 1 Al": 7, "C to 1 Al and 2 Ni": 5}}, "search": "The learned potential PET-MAD began 64 scans, tried tops in 48 further arrangements of the spectators, and refined the lowest. DFT tried 3 of its lowest paths, and a lower one may exist. Moves between sites, of the spectators too, are taken to be faster than the step.", "known_errors": ["Against 15 barriers of small molecules on Ru, Rh, Ir and NiAl, derived from measurements (three are those of functionals that match molecular beams, one of them RPBE), the mean absolute error was 0.41 eV (46% of the mean size) in rev-vdW-DF2, 0.50 (55%) in r²SCAN+rVV10, 0.35 (39%) in optB88-vdW and 0.16 (18%) in RPBE. On average rev-vdW-DF2 put the 7 from the gas 0.56 eV (77%) too low, the 5 splittings on the surface 0.29 eV (31%) too low and the 3 recombinations 0.28 eV (22%) too high. In rev-vdW-DF2, 29 differences between them of over 0.2 eV (0.87 on average) were 58% off, and 86% had the right sign. So rev-vdW-DF2 missed our pass mark (0.2 eV and 25%, with differences under 50% off and 85% right in sign). RPBE met it. Trends between faces are barely tested. No measured case had a halogen, a precursor or a large ligand, or was on Mo or a silicide.", "In all 26 whole reactions that were checked against tabulated enthalpies (of metal halides, carbonyls and RuO₄), all four methods put the way from the gaseous precursor to the film too far uphill, by a mean 1.6 to 1.9 eV a molecule (47% to 57% of the mean size). Their spread doesn't show this error, and how it's shared among the steps is unknown.", "That check is of clean faces. Among spectators only two values were checked, water's binding among O on Ru and CO's barrier to burning among O on Rh (with 0.44 of a layer, against the measured 0.5), and the mean absolute error was 0.18 eV (20% of the mean size) in rev-vdW-DF2, 0.33 (37%) in r²SCAN+rVV10, 0.18 (21%) in optB88-vdW and 0.27 (30%) in RPBE. These are too few for a pass.", "A lower arrangement may exist. A fragment that is no step's reactant has seldom had such a start.", "Of 161 random states and tops on covered faces, a search twice as long from another seed found one lower by over 0.1 eV for 29 (18%), by 1.12 eV at most, and only a higher one for 25. It found one for 1 of the 2 that had none.", "In 14 random cases with no spin in the narrower cells, VASP's r²SCAN+rVV10 gave the saddles' heights over their two ends within 0.008 eV of this program's on average (1.0% of their mean size), and 0.04 eV at worst."], "outcome": "The top is a saddle that was converged on DFT's forces, with a negative curvature along its mode. DFT relaxations from its two sides gave the structures before and after it. Those could stop at 0.05 eV/Å, so either may be a shelf and no true minimum. It's the highest point of a path of several stages, not all of which DFT followed. The reactants are still whole on both sides of this saddle, so it only changes how they're bound. ", "top_above_the_reactants_eV": {"covered": {"rev-vdW-DF2": 0.76, "r²SCAN+rVV10": 0.63, "optB88-vdW": 0.83, "RPBE": 0.85, "range": "0.22 eV, 29% of their mean size (0.20 eV without RPBE)"}}, "top_above_the_free_molecule_eV": {"covered": {"rev-vdW-DF2": -0.36, "r²SCAN+rVV10": -0.34, "optB88-vdW": -0.46, "RPBE": 1.81, "range": "2.27 eV, 306% of their mean size (0.12 eV without RPBE)", "signs": "differ, but only by RPBE's"}}, "rates": {"about": "By transition-state theory, at kT/h over the highest in free energy of the top and the two sides, with no tunnelling, diffusion or count of equivalent paths. Where two fragments meet, a constant is per site, and is to be multiplied by both coverages. The adsorbate's atoms vibrate harmonically on a rigid slab, with imaginary modes and those under 50 cm⁻¹ raised to that, which understates the entropy of what is loosely bound. They leave out the layer's own vibrations and the entropy of its arrangements. The products apart have no energy here, so no rise to them is counted.", "°C": [200, 300, 400], "forward": {"rev-vdW-DF2_zero_point_change_to_the_top_eV": -0.03, "rev-vdW-DF2_prefactor_over_the_top_at_300_°C_per_s": "6.3e+12", "log10_rate_constant_per_s": {"rev-vdW-DF2": [4.9, 6.3, 7.3], "r²SCAN+rVV10": [6.3, 7.5, 8.3], "optB88-vdW": [4.2, 5.7, 6.8], "RPBE": [3.9, 5.5, 6.6], "range": [2.4, 2.0, 1.7], "range_without_RPBE": [2.1, 1.8, 1.5]}}, "from_the_gas": {"about": "Of an ideal gas that is trapped at every collision, and then either leaves or takes this step, on 15 sites a nm². It assumes a free way to where the path begins, which may be a ready hole in the layer, so the real chance may be orders of magnitude lower.", "collisions_per_site_and_s_at_10_Pa": [5200.0, 4700.0, 4300.0], "log10_chance_per_collision_if_the_way_in_is_free": {"rev-vdW-DF2": [-0.8, -1.3, -1.6], "r²SCAN+rVV10": [-1.0, -1.4, -1.7], "optB88-vdW": [-0.2, -0.5, -0.9], "RPBE": [-23.8, -20.3, -17.8], "range": [23.6, 19.8, 16.9], "range_without_RPBE": [0.8, 0.9, 0.8]}}}, "in_rev-vdW-DF2": {"apart": {"Ni(tmeda)Cl2*": "Cl to 1 Al (×2)"}, "along_the_path": {"before": {"eV_against_the_top_on_the_structures_mesh": -0.72, "parting_Ni1–N6_Å": 2.1, "bonded": "Cl to 1 Al (×2)"}, "top": {"eV_against_the_top_on_the_structures_mesh": 0.0, "parting_Ni1–N6_Å": 2.22, "bonded": "Cl to 1 Al (×2); Ni to a spectator's H"}, "after": {"eV_against_the_top_on_the_structures_mesh": -0.06, "parting_Ni1–N6_Å": 2.42, "bonded": "Ni to 1 Ni; Cl to 1 Al (×2); Ni to a spectator's H"}}, "at_the_top": {"bonds_to_the_slab_Å": {"Cl26–Al(s)": [2.34], "Cl27–Al(s)": [2.42]}, "own_bonds_Å": {"Ni1–N6": 2.22, "C2–N6": 1.48, "N6–C7": 1.48, "N6–C11": 1.48, "C11–C14": 1.52, "C14–N17": 1.46, "N17–C18": 1.46, "N17–C22": 1.46, "Ni1–Cl26": 2.29, "Ni1–Cl27": 2.26}, "bader_charge_e": -0.73, "bader_charges_e": {"Ni1": 0.62, "C2": 0.3, "N6": -0.93, "C7": 0.3, "C11": 0.31, "C14": 0.35, "N17": -0.95, "C18": 0.33, "C22": 0.33, "Cl26": -0.74, "Cl27": -0.72}, "work_function_eV": {"the_layer_alone": 4.2, "with_it": 3.26}, "moment_of_the_cell_μB": 0.99, "wavenumbers_cm-1": "30i 46 55 57 69 76 90 98 103 120 135 158 163 182 206 219 247 249 255 262 279 304 323 338 358 416 436 446 458 583 770 789 914 941 990 1015 1025 1034 1077 1080 1090 1117 1140 1159 1205 1223 1248 1283 1287 1349 1375 1388 1391 1411 1418 1426 1431 1433 1439 1441 1448 1450 1452 1453 1466 2802 2812 2828 2859 2875 2890 2967 2983 2987 2991 3002 3015 3040 3043 3051 3052", "to_the_nearest_spectators_Å": ["Ni1–H(l) 1.80", "H19–H(l) 2.17", "H21–H(l) 2.30"], "structure_Å": "Ni1 0.00 0.00 2.68; C2 1.19 -0.63 5.31; H3 0.60 -1.55 5.16; H4 1.42 -0.50 6.39; H5 2.13 -0.75 4.76; N6 0.47 0.54 4.78; C7 1.38 1.71 4.85; H8 2.26 1.54 4.22; H9 0.85 2.60 4.50; H10 1.71 1.87 5.89; C11 -0.70 0.88 5.62; H12 -0.33 1.16 6.63; H13 -1.17 1.77 5.19; C14 -1.71 -0.24 5.80; H15 -2.43 0.08 6.58; H16 -1.21 -1.14 6.19; N17 -2.40 -0.60 4.57; C18 -3.42 0.38 4.21; H19 -3.88 0.10 3.26; H20 -4.22 0.45 4.98; H21 -2.97 1.38 4.09; C22 -3.00 -1.92 4.71; H23 -3.58 -2.17 3.81; H24 -3.69 -1.97 5.58; H25 -2.22 -2.68 4.82; Cl26 2.23 0.05 2.14; Cl27 -0.25 -2.22 2.38; Al(s) 2.09 -0.19 -0.18; Al(s) -0.17 -1.98 -0.03; H(l) -0.72 1.42 1.84; H(l) -5.49 0.96 2.09; H(l) -2.91 1.78 1.83"}}, "notes": ["Each method takes the free molecule at its own lowest spin, with 0 unpaired electrons in rev-vdW-DF2, but 2 in r²SCAN+rVV10 and 2 in RPBE. On the surface they all began from rev-vdW-DF2's spin, so one that favours another may bind it too weakly, by up to several tenths of an eV.", "The clean face's top is no saddle.", "The two faces' tops are bound in unlike ways, so their difference includes a change of path.", "In RPBE the reactant lies above the free molecule at this structure, so barriers and rates from that state mean little there."], "doubts": ["The barrier to getting through the layer from the gas has no estimate here, and may be what limits this step."], "run_times": ["a search for a fragment's layers with the learned potential PET-MAD (208 atoms): 7,229 s on 16 vCPUs (AMD EPYC).", "anneals by molecular dynamics, and relaxations with a learned potential, and not DFT (160 atoms): 161 s on one shared H100.", "relaxations with a learned potential, and not DFT (160 atoms): 2 s on one shared H100.", "rev-vdW-DF2 relaxation of a slab in our DFT code, 4 runs (160 atoms): 158 to 343 s each on 16 vCPUs (AMD EPYC, Intel Xeon).", "rev-vdW-DF2 single point on a slab in our DFT code, with a search for lower electronic states, 3 runs (160 atoms): 44 to 1,253 s each on 16 vCPUs (AMD EPYC, Intel Xeon).", "a search for a fragment's poses with the learned potential PET-MAD (139 atoms): 612 s on 16 vCPUs (AMD EPYC).", "a search for a step's saddles with the learned potential PET-MAD, 2 runs (139 to 187 atoms): 7,388 to 9,308 s each on 16 vCPUs (AMD EPYC, Intel Xeon).", "a search for a fragment's poses among spectators with the learned potential PET-MAD (187 atoms): 1,229 s on 16 vCPUs (Intel Xeon).", "rev-vdW-DF2 search for a saddle and its ends in our DFT code, with the learned potential PET-MAD choosing the steps (187 atoms): 9,571 s on 16 vCPUs (Intel Xeon).", "r²SCAN+rVV10 single point on a slab in our DFT code, with a search for lower electronic states (160 atoms): 248 s on 16 vCPUs (AMD EPYC).", "optB88-vdW single point on a slab in our DFT code, with a search for lower electronic states (160 atoms): 165 s on 16 vCPUs (AMD EPYC).", "RPBE single point on a slab in our DFT code, with a search for lower electronic states (160 atoms): 100 s on 16 vCPUs (AMD EPYC).", "rev-vdW-DF2 single point on a slab in our DFT code, with a search for lower electronic states (187 atoms): 232 s on 32 vCPUs (AMD EPYC).", "r²SCAN+rVV10 single point on a slab in our DFT code, with a search for lower electronic states (187 atoms): 324 s on 32 vCPUs (AMD EPYC).", "optB88-vdW single point on a slab in our DFT code, with a search for lower electronic states (187 atoms): 470 s on 32 vCPUs (Intel Xeon).", "RPBE single point on a slab in our DFT code, with a search for lower electronic states (187 atoms): 177 s on 32 vCPUs (AMD EPYC).", "rev-vdW-DF2 force constants of an adsorbate by finite differences in our DFT code, 5 runs (187 atoms): 1,559 to 2,700 s each on 16 vCPUs (AMD EPYC, Intel Xeon)."]}